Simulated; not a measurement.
{"material": "amorphous TiO₂ on monolayer MoSe₂", "family": "amorphous insulators on monolayer channels", "design": {"channel": "MoSe2", "host": "Ti", "guest": null, "share": 0.5, "nitrogen": 0}, "what": "one periodic stack of amorphous TiO₂ and monolayer MoSe₂, with two interfaces", "formula": "Mo12Ti41H8O86Se24", "method": "A stack is periodic, with one perfect trigonal prismatic sheet of 12 formula units between the two faces of a film of the insulator. The film was melted and quenched alone by the learned potential PET-MAD, with every mass set to 25 u, and four hydrogens on each face, which extra anions balance (two H₂O in an oxide). Restraints kept it within 21 Å, the anions apart, and each hydrogen on an anion near its face. That potential, with D3's dispersion, laid the sheet on the film and set the stack's height. Then r²SCAN+rVV10 relaxed its atoms for up to about eight steps at Γ, and r²SCAN at one other k-point lined up the sheet and the film's middle by the potentials at their atoms. The insulator's edges are medians over 6 cells of the glass alone, which PET-MAD quenched and r²SCAN relaxed. They are from PBE0 with 1/ε∞ of exact exchange, in one snapshot of PET-MAD's zero-point and 300 K vibrations. The sheet is cut from the 2H crystal, as r²SCAN+rVV10 relaxes that. Its edges are the free sheet's in HSE06, each moved as spin–orbit coupling moves r²SCAN's. The code is our DFT code, but for the crystal, the spin–orbit shifts and the glass's ε∞, which are VASP's.", "check_against_measurements": {"summary": "This method failed its check, against 20 barriers for holes by photoemission on MoS₂ and WS₂ of one or more layers. A change of insulator was 1.31 eV off (root mean square), where 0.5 was allowed and predicting no change gives 1.28. The values were 1.0 eV off, and the worst, one each of TiO₂ and ZnO, 2.5 eV. Three changes of channel on silica were 0.95 eV off, against 0.57. Six conduction edges by internal photoemission were from 0.4 eV too low to 1.4 eV too high. These figures are from before hydrogen was tethered to the anions in the melt. The channel's gap, which the barrier for electrons subtracts, is unchecked, as are the density, the permittivity and the bonds.", "properties": {}}, "caveats": ["The barriers rest on the dipoles of the film's faces, which the potential and the assumed amount of hydrogen set, and the standard errors leave that out. The potential feels no long-range field, and nothing keeps a film unpolarised. So a stack's barriers are for the film's middle, between faces whose own can differ by 2 eV. An insulator that is grown on a sheet may meet it quite differently, and its screening of the sheet's gap isn't included.", "A stack has a gap if r²SCAN gives it over 0.3 eV at its one k-point. The others are averaged in, and the mean is unsound if they are the majority.", "By our own rule, a cell is partly crystallised if its cations' strongest Bragg peak is over half a perfect crystal's. Glassy ones have 0.15 to 0.4 of it, and some lie between.", "The hybrid's gaps of these glasses can miss those of real films by about 2 eV either way. Silica's is 9.9 eV against a measured 8.9 (Afanas'ev and Stesmans, 2000).", "The quick quench leaves defects in some films, such as molecules of water, or silicon with under four anions."], "this_stack": {"electron_barrier_ev": -0.163, "hole_barrier_ev": 3.024, "r2scan_gap_at_one_k_point_ev": 1.069}, "mean_of_all_stacks": {"electron_barrier_ev": -0.024, "hole_barrier_ev": 2.886, "percent_with_a_gap": 100.0}, "partly_crystallised": false, "strongest_bragg_peak_of_the_cations": 0.259, "closest_pair_across_without_hydrogen": {"atoms": "Se–O", "angstrom": 2.94}, "hydrogens_on_no_anion": 0, "quench_ps": 14.7, "structure_from_learned_potential": {"lattice_angstrom": [[11.46, 0.0, 0.0], [-5.73, 9.924, 0.0], [0.0, 0.0, 24.65]], "sites_fractional": [["Mo", 0.1506, 0.6488, 0.0667], ["Se", 0.8176, 0.3157, 0.9995], ["Se", 0.8173, 0.3149, 0.1343], ["Mo", 0.3174, 0.983, 0.0653], ["Se", 0.9821, 0.646, 0.0008], ["Se", 0.9843, 0.6492, 0.134], ["Mo", 0.15, 0.1488, 0.0659], ["Se", 0.8186, 0.816, 0.9986], ["Se", 0.8169, 0.8151, 0.1331], ["Mo", 0.3171, 0.4817, 0.066], ["Se", 0.9837, 0.1494, 0.9988], ["Se", 0.9835, 0.1484, 0.1333], ["Mo", 0.4841, 0.8156, 0.0658], ["Se", 0.1501, 0.4821, 0.9992], ["Se", 0.1502, 0.4814, 0.1331], ["Mo", 0.484, 0.3154, 0.066], ["Se", 0.1499, 0.9826, 0.9991], ["Se", 0.1512, 0.9826, 0.133], ["Mo", 0.6513, 0.6483, 0.0654], ["Se", 0.317, 0.3153, 0.9986], ["Se", 0.3166, 0.3149, 0.1326], ["Mo", 0.8175, 0.9826, 0.066], ["Se", 0.4835, 0.6482, 0.9987], ["Se", 0.4856, 0.6487, 0.132], ["Mo", 0.6514, 0.1496, 0.0665], ["Se", 0.3166, 0.8147, 0.9986], ["Se", 0.3181, 0.8178, 0.1324], ["Mo", 0.8167, 0.4807, 0.0673], ["Se", 0.4851, 0.1496, 0.9987], ["Se", 0.4835, 0.1488, 0.133], ["Mo", 0.9842, 0.8153, 0.0663], ["Se", 0.6516, 0.4815, 0.9988], ["Se", 0.6498, 0.4821, 0.1333], ["Mo", 0.9832, 0.3149, 0.0664], ["Se", 0.6508, 0.9834, 0.9993], ["Se", 0.6504, 0.9817, 0.1331], ["O", 0.0059, 0.9493, 0.8244], ["Ti", 0.2336, 0.0307, 0.4534], ["O", 0.3388, 0.9458, 0.7121], ["O", 0.7727, 0.1634, 0.5494], ["O", 0.0319, 0.665, 0.4907], ["O", 0.2097, 0.6001, 0.6476], ["O", 0.6893, 0.5679, 0.7205], ["O", 0.9868, 0.9988, 0.6305], ["Ti", 0.6551, 0.4027, 0.684], ["Ti", 0.2177, 0.4396, 0.6798], ["O", 0.2714, 0.9316, 0.8186], ["Ti", 0.0078, 0.9853, 0.5583], ["Ti", 0.3807, 0.889, 0.7805], ["O", 0.5276, 0.8285, 0.3629], ["O", 0.523, 0.2596, 0.7211], ["Ti", 0.6218, 0.4059, 0.5575], ["O", 0.0533, 0.9444, 0.4716], ["O", 0.3448, 0.6791, 0.2256], ["O", 0.4228, 0.5698, 0.6874], ["O", 0.732, 0.3122, 0.6132], ["Ti", 0.7531, 0.8226, 0.3316], ["O", 0.9269, 0.0712, 0.7341], ["O", 0.0238, 0.3446, 0.5749], ["O", 0.7342, 0.212, 0.2917], ["Ti", 0.3726, 0.8751, 0.3842], ["Ti", 0.4438, 0.7415, 0.2883], ["O", 0.4642, 0.4164, 0.2432], ["Ti", 0.9653, 0.5457, 0.4368], ["O", 0.6153, 0.8257, 0.8908], ["O", 0.3974, 0.773, 0.834], ["O", 0.8412, 0.9593, 0.54], ["O", 0.0621, 0.4436, 0.2982], ["O", 0.9209, 0.8364, 0.7202], ["O", 0.5029, 0.0383, 0.3588], ["O", 0.118, 0.5151, 0.8208], ["O", 0.2782, 0.1119, 0.6289], ["O", 0.4117, 0.3764, 0.3597], ["Ti", 0.0697, 0.0902, 0.6892], ["O", 0.3523, 0.5485, 0.3104], ["Ti", 0.0548, 0.3405, 0.4397], ["O", 0.7712, 0.9836, 0.8125], ["Ti", 0.8719, 0.3577, 0.5517], ["Ti", 0.169, 0.3311, 0.5579], ["O", 0.8223, 0.7234, 0.4942], ["O", 0.7186, 0.0924, 0.6751], ["Ti", 0.2924, 0.6067, 0.7945], ["Ti", 0.6642, 0.6709, 0.5395], ["Ti", 0.8652, 0.9057, 0.7779], ["O", 0.2068, 0.3907, 0.4871], ["Ti", 0.4964, 0.5037, 0.3056], ["O", 0.2318, 0.4365, 0.756], ["O", 0.5664, 0.9753, 0.7777], ["O", 0.9414, 0.3885, 0.4778], ["O", 0.5952, 0.7073, 0.289], ["O", 0.4906, 0.2074, 0.2658], ["Ti", 0.87, 0.0842, 0.3982], ["O", 0.9818, 0.6945, 0.7907], ["O", 0.9666, 0.5384, 0.5898], ["O", 0.7777, 0.4421, 0.5184], ["Ti", 0.758, 0.0835, 0.7488], ["O", 0.9198, 0.2577, 0.3759], ["O", 0.5897, 0.7056, 0.5997], ["O", 0.8584, 0.7645, 0.3054], ["Ti", 0.8311, 0.592, 0.3293], ["O", 0.5343, 0.9197, 0.2618], ["O", 0.7037, 0.7495, 0.401], ["Ti", 0.2875, 0.7938, 0.6618], ["O", 0.4457, 0.8069, 0.6527], ["O", 0.2875, 0.7279, 0.3336], ["O", 0.9343, 0.6896, 0.3974], ["Ti", 0.5905, 0.8226, 0.8178], ["O", 0.8507, 0.4904, 0.6963], ["Ti", 0.3699, 0.0787, 0.5782], ["O", 0.1443, 0.2617, 0.6651], ["O", 0.868, 0.5012, 0.2785], ["O", 0.8454, 0.2486, 0.7729], ["O", 0.4757, 0.6262, 0.795], ["O", 0.6646, 0.818, 0.7355], ["O", 0.4892, 0.0973, 0.6333], ["O", 0.9856, 0.166, 0.4557], ["O", 0.0585, 0.2498, 0.8296], ["Ti", 0.8774, 0.3675, 0.3185], ["O", 0.7727, 0.0009, 0.3269], ["Ti", 0.712, 0.9887, 0.5143], ["O", 0.0239, 0.832, 0.5709], ["O", 0.4343, 0.5743, 0.4284], ["O", 0.6132, 0.7907, 0.4985], ["Ti", 0.541, 0.7482, 0.4288], ["O", 0.2864, 0.7181, 0.7441], ["Ti", 0.3625, 0.1162, 0.6946], ["O", 0.4933, 0.2319, 0.5437], ["Ti", 0.9111, 0.674, 0.7243], ["O", 0.3009, 0.4569, 0.6031], ["O", 0.5508, 0.9646, 0.5538], ["O", 0.9223, 0.9544, 0.3848], ["Ti", 0.1974, 0.529, 0.3429], ["O", 0.8393, 0.4474, 0.3767], ["O", 0.6561, 0.5194, 0.3296], ["O", 0.4068, 0.8249, 0.4526], ["O", 0.7309, 0.7393, 0.8148], ["Ti", 0.5723, 0.6397, 0.7316], ["O", 0.0689, 0.7067, 0.6836], ["O", 0.2981, 0.21, 0.4442], ["Ti", 0.9046, 0.814, 0.4312], ["O", 0.213, 0.0962, 0.7286], ["Ti", 0.332, 0.379, 0.4208], ["O", 0.291, 0.8704, 0.5946], ["O", 0.1426, 0.1588, 0.5497], ["O", 0.0386, 0.4067, 0.7021], ["O", 0.1878, 0.3761, 0.3837], ["O", 0.0745, 0.7932, 0.8984], ["O", 0.3153, 0.9871, 0.5081], ["Ti", 0.6292, 0.0346, 0.3139], ["O", 0.2532, 0.9338, 0.3997], ["Ti", 0.925, 0.6643, 0.5483], ["O", 0.1081, 0.5434, 0.4071], ["Ti", 0.0902, 0.85, 0.8294], ["O", 0.5533, 0.4998, 0.5198], ["O", 0.352, 0.6885, 0.5502], ["Ti", 0.3788, 0.8458, 0.5293], ["O", 0.5601, 0.4033, 0.6294], ["Ti", 0.0397, 0.3578, 0.7824], ["Ti", 0.4204, 0.6535, 0.6143], ["Ti", 0.0156, 0.5334, 0.6602], ["O", 0.7583, 0.6098, 0.5841], ["Ti", 0.6563, 0.1247, 0.6142], ["O", 0.7174, 0.0152, 0.4415], ["H", 0.4581, 0.1815, 0.3025], ["H", 0.2781, 0.5848, 0.224], ["H", 0.4723, 0.3338, 0.246], ["H", 0.5853, 0.2333, 0.2683], ["H", 0.7474, 0.7089, 0.8489], ["H", 0.0418, 0.1585, 0.8285], ["H", 0.1345, 0.7634, 0.9115], ["H", 0.7082, 0.8795, 0.9018]]}, "structure_after_r2scan": {"lattice_angstrom": [[11.46, 0.0, 0.0], [-5.73, 9.924, 0.0], [0.0, 0.0, 24.65]], "sites_fractional": [["Mo", 0.1324, 0.6524, 0.0665], ["Se", 0.7992, 0.3186, 0.9991], ["Se", 0.7988, 0.318, 0.1345], ["Mo", 0.2992, 0.9865, 0.0656], ["Se", 0.9635, 0.6492, 0.0], ["Se", 0.966, 0.6525, 0.1343], ["Mo", 0.1323, 0.1527, 0.0662], ["Se", 0.801, 0.8196, 0.9982], ["Se", 0.7991, 0.8185, 0.1331], ["Mo", 0.2998, 0.4855, 0.0661], ["Se", 0.9659, 0.153, 0.9986], ["Se", 0.9652, 0.1515, 0.1338], ["Mo", 0.4664, 0.8187, 0.0657], ["Se", 0.1322, 0.4854, 0.9991], ["Se", 0.1325, 0.4851, 0.1334], ["Mo", 0.4657, 0.3192, 0.0661], ["Se", 0.1323, 0.987, 0.9988], ["Se", 0.1329, 0.9859, 0.1336], ["Mo", 0.6336, 0.652, 0.065], ["Se", 0.2991, 0.319, 0.9985], ["Se", 0.2988, 0.3186, 0.1336], ["Mo", 0.7994, 0.9858, 0.0658], ["Se", 0.4653, 0.6511, 0.9982], ["Se", 0.4693, 0.6525, 0.1324], ["Mo", 0.6327, 0.1526, 0.0665], ["Se", 0.2988, 0.8187, 0.9987], ["Se", 0.3004, 0.8211, 0.133], ["Mo", 0.7989, 0.4843, 0.0669], ["Se", 0.4666, 0.1531, 0.9986], ["Se", 0.4653, 0.1523, 0.1334], ["Mo", 0.9664, 0.8189, 0.0661], ["Se", 0.6333, 0.4843, 0.9985], ["Se", 0.6327, 0.4861, 0.1334], ["Mo", 0.9652, 0.3183, 0.0665], ["Se", 0.6327, 0.9873, 0.999], ["Se", 0.6326, 0.9849, 0.1334], ["O", 0.0076, 0.9496, 0.8257], ["Ti", 0.2404, 0.0293, 0.4533], ["O", 0.3446, 0.946, 0.71], ["O", 0.7815, 0.1586, 0.5461], ["O", 0.0381, 0.6638, 0.4893], ["O", 0.2124, 0.5995, 0.6475], ["O", 0.6873, 0.5669, 0.7252], ["O", 0.9928, 0.997, 0.6299], ["Ti", 0.6569, 0.4074, 0.6905], ["Ti", 0.2198, 0.4392, 0.6794], ["O", 0.2735, 0.9382, 0.8157], ["Ti", 0.0152, 0.9842, 0.5576], ["Ti", 0.3827, 0.8911, 0.7801], ["O", 0.5306, 0.8239, 0.3615], ["O", 0.52, 0.2575, 0.7235], ["Ti", 0.6339, 0.4102, 0.5572], ["O", 0.0604, 0.9423, 0.4721], ["O", 0.3316, 0.6759, 0.2289], ["O", 0.4259, 0.5692, 0.6878], ["O", 0.7495, 0.3065, 0.6105], ["Ti", 0.7551, 0.8152, 0.3287], ["O", 0.9273, 0.0672, 0.7346], ["O", 0.031, 0.3436, 0.5749], ["O", 0.7399, 0.2078, 0.2933], ["Ti", 0.3774, 0.8732, 0.3841], ["Ti", 0.4445, 0.7395, 0.2864], ["O", 0.4682, 0.4103, 0.2442], ["Ti", 0.9702, 0.541, 0.436], ["O", 0.6123, 0.8303, 0.8912], ["O", 0.3951, 0.7762, 0.8339], ["O", 0.8468, 0.9527, 0.5387], ["O", 0.0682, 0.4432, 0.2978], ["O", 0.9179, 0.8329, 0.7211], ["O", 0.511, 0.0362, 0.361], ["O", 0.1146, 0.5137, 0.8194], ["O", 0.2934, 0.1194, 0.6264], ["O", 0.4166, 0.3716, 0.3587], ["Ti", 0.069, 0.0872, 0.6898], ["O", 0.3595, 0.5479, 0.3117], ["Ti", 0.0586, 0.3349, 0.4386], ["O", 0.7726, 0.9842, 0.8124], ["Ti", 0.8783, 0.3532, 0.5512], ["Ti", 0.1767, 0.3315, 0.5568], ["O", 0.8289, 0.721, 0.4933], ["O", 0.7259, 0.0856, 0.6737], ["Ti", 0.2906, 0.6092, 0.7959], ["Ti", 0.6734, 0.6733, 0.5394], ["Ti", 0.8671, 0.9041, 0.7803], ["O", 0.212, 0.3892, 0.4866], ["Ti", 0.5007, 0.5017, 0.305], ["O", 0.234, 0.4412, 0.7557], ["O", 0.5684, 0.9767, 0.7776], ["O", 0.9463, 0.3845, 0.4764], ["O", 0.5985, 0.7047, 0.2869], ["O", 0.4943, 0.2026, 0.2686], ["Ti", 0.8777, 0.0789, 0.3963], ["O", 0.9889, 0.696, 0.7913], ["O", 0.9738, 0.5387, 0.5893], ["O", 0.7869, 0.4433, 0.518], ["Ti", 0.7602, 0.0811, 0.7485], ["O", 0.928, 0.2539, 0.3752], ["O", 0.5966, 0.7046, 0.6], ["O", 0.8669, 0.7626, 0.3042], ["Ti", 0.8367, 0.5908, 0.3286], ["O", 0.5395, 0.918, 0.2619], ["O", 0.7113, 0.7519, 0.3999], ["Ti", 0.2939, 0.7937, 0.6612], ["O", 0.4517, 0.8049, 0.6531], ["O", 0.291, 0.7257, 0.3345], ["O", 0.9398, 0.687, 0.3964], ["Ti", 0.5909, 0.8253, 0.8191], ["O", 0.8512, 0.4912, 0.6966], ["Ti", 0.3848, 0.0822, 0.5772], ["O", 0.1478, 0.2605, 0.6672], ["O", 0.8694, 0.4958, 0.2782], ["O", 0.8472, 0.2475, 0.7712], ["O", 0.4741, 0.6294, 0.7962], ["O", 0.6638, 0.8181, 0.7366], ["O", 0.5023, 0.0985, 0.6326], ["O", 0.9902, 0.1607, 0.4553], ["O", 0.062, 0.2481, 0.827], ["Ti", 0.8832, 0.3654, 0.318], ["O", 0.7782, 0.9947, 0.3264], ["Ti", 0.7189, 0.9849, 0.512], ["O", 0.0336, 0.832, 0.5704], ["O", 0.442, 0.5725, 0.4271], ["O", 0.6174, 0.787, 0.498], ["Ti", 0.548, 0.7475, 0.4272], ["O", 0.287, 0.7195, 0.744], ["Ti", 0.3658, 0.1158, 0.6935], ["O", 0.5069, 0.2349, 0.543], ["Ti", 0.9183, 0.6764, 0.7253], ["O", 0.3056, 0.4554, 0.6038], ["O", 0.5578, 0.9615, 0.5523], ["O", 0.9349, 0.9537, 0.3839], ["Ti", 0.203, 0.527, 0.3429], ["O", 0.8448, 0.4441, 0.3766], ["O", 0.6626, 0.5235, 0.3318], ["O", 0.4139, 0.8235, 0.4519], ["O", 0.7283, 0.7405, 0.8175], ["Ti", 0.5714, 0.6406, 0.734], ["O", 0.0715, 0.7068, 0.6836], ["O", 0.3042, 0.2087, 0.4447], ["Ti", 0.9123, 0.8132, 0.43], ["O", 0.2116, 0.0882, 0.7264], ["Ti", 0.3396, 0.3776, 0.4195], ["O", 0.3008, 0.8715, 0.594], ["O", 0.1482, 0.1586, 0.5494], ["O", 0.0393, 0.4052, 0.701], ["O", 0.194, 0.3736, 0.3833], ["O", 0.0885, 0.7962, 0.8986], ["O", 0.3248, 0.9881, 0.5076], ["Ti", 0.6343, 0.0301, 0.3148], ["O", 0.2572, 0.9318, 0.3994], ["Ti", 0.9338, 0.6647, 0.5472], ["O", 0.1145, 0.5407, 0.4073], ["Ti", 0.0952, 0.8517, 0.831], ["O", 0.562, 0.5011, 0.5203], ["O", 0.3579, 0.6862, 0.5503], ["Ti", 0.3845, 0.8431, 0.5285], ["O", 0.5769, 0.4035, 0.6307], ["Ti", 0.0418, 0.3569, 0.7813], ["Ti", 0.4272, 0.652, 0.6143], ["Ti", 0.0178, 0.533, 0.6598], ["O", 0.7676, 0.6117, 0.5837], ["Ti", 0.6667, 0.12, 0.6126], ["O", 0.7228, 0.0072, 0.439], ["H", 0.4684, 0.1848, 0.3063], ["H", 0.2492, 0.5908, 0.2242], ["H", 0.4755, 0.3267, 0.2477], ["H", 0.5889, 0.2277, 0.2685], ["H", 0.7395, 0.7069, 0.8518], ["H", 0.0516, 0.1596, 0.8308], ["H", 0.1626, 0.798, 0.9185], ["H", 0.6994, 0.8725, 0.9088]]}, "definitions": "The barrier for holes is the channel's valence edge less the insulator's, and that for electrons is the insulator's conduction edge less the channel's. By our own rule, the glass's valence edge passes over one filled level for every 20 anions, which in oxides usually puts it 0.2 to 0.7 eV under the highest, and with nitrogen can put it further. Its conduction edge passes over up to as many empty levels that are spread over fewer than ten atoms.", "run_times": ["r²SCAN and HSE06 on the channel in our DFT code, 2 runs (3 to 12 atoms): 10 to 58 s each on 16 vCPUs (AMD EPYC).", "melt, quench and vibrations of the glass with PET-MAD, 6 runs (105 atoms): 1,273 to 3,228 s each on 4 vCPUs (AMD EPYC, Intel Xeon).", "r²SCAN relaxation of the glass in our DFT code, 6 runs (105 atoms): 143 to 1,404 s each on 16 vCPUs (AMD EPYC, Intel Xeon).", "levels of the glass in our DFT code, once with HSE06 and twice with dielectric-dependent PBE0, 6 runs (105 atoms): 282 to 732 s each on 16 vCPUs (AMD EPYC).", "melt and quench of the film with PET-MAD, 16 runs (135 atoms): 877 to 2,241 s each on 4 vCPUs (AMD EPYC, Intel Xeon).", "relaxation of the sheet on the film with PET-MAD and D3, 16 runs (171 atoms): 319 to 635 s each on 4 vCPUs (AMD EPYC, Intel Xeon).", "r²SCAN+rVV10 relaxation of the stack in our DFT code, 16 runs (171 atoms): 70 to 280 s each on 16 vCPUs (AMD EPYC, Intel Xeon)."]}